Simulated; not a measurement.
{"title": "On amorphous HfO₂ with 6.7 F per nm², one Hf atom takes 3 OCH₃ in exchange for the surface's halide", "sort": "ligand exchange", "process": "A model of a step in thermal atomic layer etching. Materials and reagents are varied systematically, so this pair needn't be a known or workable etch.", "surface": "amorphous HfO₂ with 6.7 F per nm². The reacting atom is one of the top Hf atoms, chosen for its bonds to F. As prepared it has 5 F and 1 O as neighbours, of which 1 F is terminal. But the starting surface here is a rebuilt form that a search found, 0.21 eV below the prepared one in r²SCAN+rVV10, in which the Hf atom has 5 F and 1 O as neighbours. An O and an F beside that atom have traded sites.", "notation": "Each energy is that of its equation's right side less the left, so it's negative where energy is released. What isn't in square brackets is a gas.", "series": [{"series": "On fluorides and fluorinated surfaces, a metal atom takes 3 OCH₃ in exchange for the surface's halide", "what_changes": "the surface", "here": "amorphous HfO₂ with 6.7 F per nm²"}, {"series": "On surfaces of HfO₂ that end in a halide, a metal atom takes 3 OCH₃ in exchange for the surface's halide", "what_changes": "the face or the site", "here": "amorphous HfO₂ with 6.7 F per nm²"}, {"series": "On amorphous HfO₂ with 6.7 F per nm², one Hf atom takes 3 of an anionic ligand in exchange for the surface's halide", "what_changes": "the ligand", "here": "OCH₃"}, {"series": "On amorphous HfO₂ with 6.7 F per nm², one Hf atom takes one OCH₃ after another", "what_changes": "their number", "here": 3}], "method": {"slab": "The slab was cut from a glass that the learned potential PET-MAD-S 1.6 quenched from the melt, and that r²SCAN+rVV10 relaxed to zero stress. Its lower part is held, and carries three split water molecules. That potential placed the water, and annealed the slab, and r²SCAN+rVV10 then chose among several forms. The top's F atoms took the places of the hydroxyls from four split water molecules. For this record DFT relaxed all but the 49 held atoms of the slab's 97 (Hf₂₈H₆O₅₅F₈), in a periodic cell of 11.05 by 10.82 Å at 92° (1.19 nm²) that is 32.5 Å high.", "dft": "Plane-wave PAW DFT in our DFT code, with a cutoff of 570 eV (around which the plane waves fade out), the Γ point alone, Gaussian smearing of 0.02 eV and a dipole correction. Each gas is one molecule in a box, at the same cutoff. Structures were converged on r²SCAN+rVV10's own forces, to 0.03 eV/Å unless a doubt says otherwise, by our optimiser, in which a learned potential only chooses the next point. Each energy is then a single point with a search for lower electronic states, magnetic ones included. The values in HSE06-D3(BJ), rev-vdW-DF2, RPBE and ωB97M-V are such single points on r²SCAN+rVV10's structures, and not those methods' own minima or saddles. RPBE has no dispersion term, so can put a state that dispersion binds, as it does a large adsorbed molecule, far too high.", "search": "Each changed surface was searched with the potential PET-MAD-S 1.6, learned from r²SCAN without spin, with D3(BJ) added, in 432 to 528 relaxations from random starts, short hot dynamics, ligands placed anew and hops of anions. Only forms in which every ligand is whole and bonded to the reacting atom, and no other metal atom has moved by over 1.6 Å, were counted. Those counts include a deeper search, from new starts and with more moves of anions, for the surface with 2 OCH₃ on its Hf atom and 2 F fewer, the surface with 3 OCH₃ on its Hf atom and 3 F fewer and the surface without its Hf atom and 4 F. The vacancy was also searched without the limit on moves, which gained 0.1 eV at most. More starts were then made from these states' forms and their relatives' (with other ligands, or more or fewer, on this slab or a like one), and most were first relaxed and ranked with a second learned potential. Such a start led DFT to the given form of [the starting surface], [the surface with 2 OCH₃ on its Hf atom and 2 F fewer] and [the surface with 3 OCH₃ on its Hf atom and 3 F fewer]. This record's counts and times leave out that ranking, and the starts that weren't kept. Molecules' shapes and spins were searched with the learned potential OrbMol-v2. DFT relaxed the lowest one or few of each, and its own lowest is given. A lower form may exist."}, "known_errors": ["This sort missed our check against the temperatures at which chlorosilanes and TiCl₄ begin to etch fluoride powders, which tests only an order. Over 17 cases, the energy of an atom's whole removal from one flat face in r²SCAN+rVV10 put 28 of 38 like pairs (74%) in the measured order, where the mark was 75% and chance gives 50%. Those cases rest on seven slabs, and no other ligand or sort of surface was tested.", "A search with twice the effort and another seed led DFT to a form of one of the changed surfaces over 0.1 eV lower in 11 of 46 repeated cases (by up to 1.33 eV). Those repeats were made without any deeper search. On halides, slabs with 1.5 to 2.1 times the atoms changed 12 cases' energies by 0.076 eV on average (2.1% of their mean size), and by at most 0.22. VASP, on the same structures and where it found the same total moments, changed 26 cases' energies by 0.035 eV on average (1.3% of their mean size), and by at most 0.18. A finer k-mesh changed 24 cases' energies by 0.007 eV on average (0.2% of their mean size), and by at most 0.08.", "With two or more ligands on the atom, one search alone can miss a far lower form. ", "Molecules and crystals passed our check of the changes between like cases, against measured or tabulated enthalpies, which include the vibrations that these energies lack. r²SCAN+rVV10's mean errors, with their shares of the enthalpies' mean size, were 0.17 eV (5%) for 19 sublimations of halides, 0.10 eV (9%) for 13 gaseous dimers and adducts, 0.31 eV (33%) for 9 gas reactions that each exchange two to four F for Cl (half of it from InF₃ alone) and 0.33 eV (35%) for 4 reactions that form gaseous acetylacetonates. In the first two groups its values mostly lie above the enthalpies. On r²SCAN+rVV10's structures the four shares were 4, 8, 50 and 52% in HSE06-D3(BJ); 11, 10, 39 and 46% in rev-vdW-DF2; 43, 42, 41 and 53% in RPBE; 4, 5, 35 and 24% in ωB97M-V.", "Energies are electronic ones, extrapolated to no smearing, with no zero-point, thermal or entropy terms and no spin–orbit coupling. They hold for this slab and coverage, and the slab's size wasn't varied for this case.", "These are differences between minima. No barrier was calculated, nor any decomposition of the ligands, and each gas is the one written molecule, though some would condense or form larger ones."], "doubts": ["This is one patch of 1.2 nm² of one glass, whose sites differ from each other and from other patches'."], "values": [{"quantity": "energy to take up the last ligand from its acid", "definition": "[the surface with 2 OCH₃ on its Hf atom and 2 F fewer] + CH₃OH → [the surface with 3 OCH₃ on its Hf atom and 3 F fewer] + HF", "eV": {"r²SCAN+rVV10": 0.22, "HSE06-D3(BJ)": 0.16, "rev-vdW-DF2": 0.17, "RPBE": 0.55, "ωB97M-V": 0.16}, "agreement": "The 4 methods with dispersion agree on the sign, and span 0.06 eV, or 27% of r²SCAN+rVV10's value. RPBE, without dispersion, has the same sign as r²SCAN+rVV10."}, {"quantity": "energy for the atom to leave with its ligands", "definition": "[the surface with 3 OCH₃ on its Hf atom and 3 F fewer] → [the surface without its Hf atom and 4 F] + HfF(OCH₃)₃", "eV": {"r²SCAN+rVV10": 5.41, "HSE06-D3(BJ)": 5.17, "rev-vdW-DF2": 4.51, "RPBE": 2.07, "ωB97M-V": 5.62}, "agreement": "The 4 methods with dispersion agree on the sign, and span 1.11 eV, or 21% of r²SCAN+rVV10's value. RPBE, without dispersion, has the same sign as r²SCAN+rVV10."}, {"quantity": "energy for the atom to leave as its plain halide", "definition": "[the starting surface] → [the surface without its Hf atom and 4 F] + HfF₄", "eV": {"r²SCAN+rVV10": 4.53, "HSE06-D3(BJ)": 4.27, "rev-vdW-DF2": 3.63, "RPBE": 1.97, "ωB97M-V": 4.66}, "agreement": "The 4 methods with dispersion agree on the sign, and span 1.03 eV, or 23% of r²SCAN+rVV10's value. RPBE, without dispersion, has the same sign as r²SCAN+rVV10."}, {"quantity": "energy of the whole removal from this site", "definition": "[the starting surface] + 3 CH₃OH → [the surface without its Hf atom and 4 F] + HfF(OCH₃)₃ + 3 HF", "eV": {"r²SCAN+rVV10": 5.84, "HSE06-D3(BJ)": 5.44, "rev-vdW-DF2": 4.87, "RPBE": 3.45, "ωB97M-V": 5.9}, "agreement": "The 4 methods with dispersion agree on the sign, and span 1.03 eV, or 18% of r²SCAN+rVV10's value. RPBE, without dispersion, has the same sign as r²SCAN+rVV10."}, {"quantity": "energy to take up the last ligand from another reagent", "definition": "[the surface with 2 OCH₃ on its Hf atom and 2 F fewer] + Si(CH₃)₃(OCH₃) → [the surface with 3 OCH₃ on its Hf atom and 3 F fewer] + SiF(CH₃)₃", "eV": {"r²SCAN+rVV10": -0.33, "HSE06-D3(BJ)": -0.35, "rev-vdW-DF2": -0.33, "RPBE": -0.06, "ωB97M-V": -0.36}, "agreement": "The 4 methods with dispersion agree on the sign, and span 0.03 eV, or 9% of r²SCAN+rVV10's value. RPBE, without dispersion, has the same sign as r²SCAN+rVV10."}, {"quantity": "energy of the whole removal from this site by that reagent", "definition": "[the starting surface] + 3 Si(CH₃)₃(OCH₃) → [the surface without its Hf atom and 4 F] + HfF(OCH₃)₃ + 3 SiF(CH₃)₃", "eV": {"r²SCAN+rVV10": 4.2, "HSE06-D3(BJ)": 3.92, "rev-vdW-DF2": 3.36, "RPBE": 1.6, "ωB97M-V": 4.35}, "agreement": "The 4 methods with dispersion agree on the sign, and span 0.99 eV, or 24% of r²SCAN+rVV10's value. RPBE, without dispersion, has the same sign as r²SCAN+rVV10."}], "notes": ["Around the vacancy, 1 of the surface's own O has changed site. That state's energy includes this, on which the methods can differ much."], "states": {"about": "All of these are r²SCAN+rVV10's, unless a key names another method. An atom's number is its place in the cell, and a bonded neighbour is any atom within about 1.3 times the sum of the covalent radii. A slab's gap and edges are those of the whole thin slab at its k-points, surface states and underside included, so they aren't the material's own. Where a molecule has no bound empty level, its LUMO is a state of its box. The dipole is the whole cell's, and is positive where its positive end is on top. Numbers differ from state to state. Positions are those of the reacting atom, its ligands and their bonded neighbours, or of the atoms around a vacancy, with the vacuum along +z.", "each": [{"state": "the starting surface", "formula": "Hf₂₈H₆O₅₅F₈", "other_starts_relaxed_by_dft_lie_higher_by_eV": [0.21], "bonded_neighbours_Å": {"Hf55": "F97 1.88, F72 2.07, F94 2.12, F96 2.16, F95 2.20, O81 1.94"}, "bonds_that_tie_it_to_the_surface_Å": {"Hf55": [1.94, 2.07, 2.12, 2.16, 2.2]}, "bader_charges_e": {"Hf55": 2.83}, "gap_eV": {"r²SCAN+rVV10": 4.42, "HSE06-D3(BJ)": 5.53}, "band_edges_from_the_vacuum_eV": {"r²SCAN+rVV10": {"highest_filled": -7.47, "lowest_empty": -3.05}, "HSE06-D3(BJ)": {"highest_filled": -8.19, "lowest_empty": -2.66}}, "dipole_e_Å": -0.63, "positions_Å": "Hf55 4.42 5.08 17.03; F72 5.22 3.18 17.17; O81 6.02 6.02 16.47; F94 3.00 6.65 17.15; F95 2.74 3.65 16.98; F96 3.51 5.46 15.11; F97 4.49 5.29 18.90"}, {"state": "the surface with 2 OCH₃ on its Hf atom and 2 F fewer", "formula": "Hf₂₈C₂H₁₂O₅₇F₆", "other_starts_relaxed_by_dft_lie_higher_by_eV": [0.11, 0.35, 0.35, 0.44], "bonded_neighbours_Å": {"Hf55": "F95 1.90, F93 2.14, F94 2.20, O80 1.95, O101 2.12, O96 2.18"}, "bonds_that_tie_it_to_the_surface_Å": {"Hf55": [1.95, 2.14, 2.2]}, "ligands'_bonds_to_metal_atoms_Å": ["OCH₃: O96–Hf55 2.18, O96–Hf83 2.10", "OCH₃: O101–Hf55 2.12, O101–Hf73 2.16"], "rise_from_its_starting_place_Å": 0.0, "bader_charges_e": {"Hf55": 2.79, "O96": -1.26, "O101": -1.26, "sum over the ligands": -1.33}, "gap_eV": {"r²SCAN+rVV10": 4.42, "HSE06-D3(BJ)": 5.53}, "dipole_e_Å": -0.16}, {"state": "the surface with 3 OCH₃ on its Hf atom and 3 F fewer", "formula": "Hf₂₈C₃H₁₅O₅₈F₅", "other_starts_relaxed_by_dft_lie_higher_by_eV": [0.21, 0.21, 0.21, 0.32, 0.32, 0.38, 0.41], "bonded_neighbours_Å": {"Hf55": "F94 1.91, F93 2.13, O80 1.95, O105 2.12, O95 2.19, O100 2.32"}, "bonds_that_tie_it_to_the_surface_Å": {"Hf55": [1.95, 2.13]}, "ligands'_bonds_to_metal_atoms_Å": ["OCH₃: O95–Hf55 2.19, O95–Hf83 2.11", "OCH₃: O100–Hf55 2.32, O100–Hf73 2.68, O100–Hf78 2.15", "OCH₃: O105–Hf55 2.12, O105–Hf73 2.17"], "rise_from_its_starting_place_Å": -0.03, "bader_charges_e": {"Hf55": 2.77, "O95": -1.26, "O100": -1.27, "O105": -1.26, "sum over the ligands": -2.04}, "gap_eV": {"r²SCAN+rVV10": 4.44, "HSE06-D3(BJ)": 5.55}, "band_edges_from_the_vacuum_eV": {"r²SCAN+rVV10": {"highest_filled": -6.46, "lowest_empty": -2.02}, "HSE06-D3(BJ)": {"highest_filled": -7.18, "lowest_empty": -1.63}}, "dipole_e_Å": 0.06, "positions_Å": "Hf55 4.44 5.05 17.01; Hf73 4.73 1.61 15.96; Hf78 1.86 3.21 15.05; O80 6.05 6.02 16.50; Hf83 1.90 6.94 15.41; F93 3.51 5.46 15.14; F94 4.44 5.23 18.91; O95 2.99 6.68 17.20; C96 2.86 7.49 18.38; H97 2.47 6.88 19.20; H98 3.84 7.88 18.67; H99 2.18 8.32 18.17; O100 2.90 3.31 16.94; C101 2.18 3.07 18.16; H102 1.59 2.15 18.06; H103 2.89 2.95 18.98; H104 1.52 3.91 18.37; O105 5.42 3.20 17.27; C106 6.73 3.25 17.88; H107 6.96 2.29 18.33; H108 7.48 3.48 17.12; H109 6.72 4.03 18.65"}, {"state": "CH₃OH", "formula": "CH₄O", "bonded_neighbours_Å": {"H1": "O2 0.96"}, "bader_charges_e": {"H1": 0.56, "O2": -1.11}}, {"state": "HF", "formula": "HF", "bonded_neighbours_Å": {"H1": "F2 0.92"}, "bader_charges_e": {"H1": 0.72, "F2": -0.72}}, {"state": "the surface without its Hf atom and 4 F", "formula": "Hf₂₇H₆O₅₅F₄", "other_starts_relaxed_by_dft_lie_higher_by_eV": [0.21, 0.35, 0.42], "bonded_neighbours_Å": {"F92": "Hf82 1.91", "Hf82": "F92 1.91, O81 1.96, O67 1.99, O76 2.11, O54 2.18", "Hf77": "O23 2.00, O51 2.01, O73 2.07, O76 2.15, O53 2.24, O64 2.26", "Hf72": "O23 1.98, O57 1.99, O51 2.07, O65 2.08, F80 2.23, F75 2.34", "Hf70": "F69 1.89, O55 2.01, O78 2.05, O60 2.07, O66 2.11", "Hf24": "O44 2.00, O64 2.01, O25 2.02, O51 2.08, O10 2.11, O79 2.23", "O79": "Hf48 1.99, Hf38 2.20, Hf24 2.23", "Hf38": "O34 1.99, O29 2.05, O10 2.09, O55 2.13, O79 2.20, O83 2.29, O44 2.34"}, "gap_eV": {"r²SCAN+rVV10": 4.35, "HSE06-D3(BJ)": 5.45}, "dipole_e_Å": -0.44, "positions_Å": "Hf24 4.00 3.95 12.77; Hf38 6.21 5.76 11.69; Hf70 7.59 6.55 15.21; Hf72 4.60 1.57 15.97; Hf77 2.01 3.12 15.26; O79 4.14 6.14 12.36; Hf82 1.89 7.03 15.51; F92 3.17 6.84 16.91"}, {"state": "HfF(OCH₃)₃", "formula": "HfC₃H₉O₃F", "bonded_neighbours_Å": {"Hf1": "O3 1.91, O8 1.91, O13 1.91, F2 1.92"}, "bader_charges_e": {"Hf1": 2.68, "F2": -0.73, "O3": -1.27, "O8": -1.27, "O13": -1.27}, "homo_lumo_gap_eV": {"r²SCAN+rVV10": 6.27, "HSE06-D3(BJ)": 6.81}, "positions_Å": "Hf1 8.13 7.56 8.86; F2 7.63 5.99 7.87; O3 7.52 9.10 7.91; C4 7.13 10.29 7.31; H5 6.63 10.09 6.36; H6 6.44 10.84 7.96; H7 8.00 10.93 7.12; O8 7.30 7.48 10.58; C9 6.76 7.52 11.86; H10 7.55 7.56 12.61; H11 6.14 6.64 12.04; H12 6.13 8.41 11.98; O13 10.03 7.59 9.04; C14 11.40 7.72 9.23; H15 11.77 8.64 8.78; H16 11.64 7.73 10.29; H17 11.93 6.88 8.76"}, {"state": "HfF₄", "formula": "HfF₄", "bonded_neighbours_Å": {"Hf1": "F5 1.89, F2 1.89, F4 1.89, F3 1.89"}, "bader_charges_e": {"Hf1": 2.78, "F5": -0.69}}, {"state": "Si(CH₃)₃(OCH₃)", "formula": "SiC₄H₁₂O", "bonded_neighbours_Å": {"Si1": "O14 1.65, C6 1.86, C10 1.87, C2 1.87"}, "bader_charges_e": {"Si1": 3.05, "C10": -0.73, "O14": -1.42}}, {"state": "SiF(CH₃)₃", "formula": "SiC₃H₉F", "bonded_neighbours_Å": {"Si1": "F2 1.61, C11 1.86, C3 1.86, C7 1.86"}, "bader_charges_e": {"Si1": 3.06, "F2": -0.88, "C11": -0.75}}]}, "run_times": ["r²SCAN+rVV10 relaxation in our DFT code, with the learned potential PET-MAD choosing the steps, 25 runs (92 to 109 atoms): 44 to 337 s each on 16 vCPUs (AMD EPYC, AMD EPYC 9755, Intel Xeon, Intel Xeon 6975P-C).", "r²SCAN+rVV10 single point in our DFT code, with a search for lower electronic states, 25 runs (92 to 109 atoms): 86 to 1,238 s each on 16 vCPUs (AMD EPYC, AMD EPYC 9755, Intel Xeon).", "search for low forms with the learned potential PET-MAD and D3(BJ), 8 runs (92 to 109 atoms): 801 to 3,118 s each on 16 vCPUs (AMD EPYC, Intel Xeon).", "search for low forms with the learned potential PET-MAD and D3(BJ), 2 runs (92 to 97 atoms): 1,340 to 1,864 s each on 32 vCPUs (AMD EPYC, Intel Xeon).", "rev-vdW-DF2 single point in our DFT code, with a search for lower electronic states, 5 runs (92 to 109 atoms): 72 to 176 s each on 16 vCPUs (AMD EPYC, AMD EPYC 9755, Intel Xeon 6975P-C).", "RPBE single point in our DFT code, with a search for lower electronic states, 5 runs (92 to 109 atoms): 41 to 118 s each on 16 vCPUs (AMD EPYC, AMD EPYC 9755, Intel Xeon 6975P-C).", "HSE06-D3(BJ) single point in our DFT code, with a search for lower electronic states, 3 runs (97 to 109 atoms): 20 to 23 s each on one H100.", "ωB97M-V single point in our DFT code, with a search for lower electronic states, 3 runs (97 to 109 atoms): 52 to 56 s each on one H100.", "search for a molecule's low forms with the learned potential OrbMol-v2, 6 runs (2 to 18 atoms): 9 to 47 s each on 8 vCPUs (AMD EPYC, Intel Xeon).", "r²SCAN+rVV10 relaxation of a molecule in our DFT code, with the learned potential OrbMol-v2 choosing the steps, 6 runs (2 to 18 atoms): 12 to 36 s each on 16 vCPUs (AMD EPYC).", "r²SCAN+rVV10 single point of a molecule in our DFT code, with a search for lower electronic states, 5 runs (2 to 18 atoms): 32 to 57 s each on 8 vCPUs (AMD EPYC).", "rev-vdW-DF2 single point of a molecule in our DFT code, with a search for lower electronic states, 5 runs (2 to 18 atoms): 18 to 36 s each on 8 vCPUs (AMD EPYC).", "RPBE single point of a molecule in our DFT code, with a search for lower electronic states, 5 runs (2 to 18 atoms): 9 to 18 s each on 8 vCPUs (AMD EPYC).", "HSE06-D3(BJ) single point of a molecule in our DFT code, with a search for lower electronic states, 3 runs (2 to 14 atoms): 19 to 38 s each on 8 vCPUs (AMD EPYC).", "ωB97M-V single point of a molecule in our DFT code, with a search for lower electronic states, 2 runs (2 to 6 atoms): 66 to 80 s each on 8 vCPUs (AMD EPYC).", "HSE06-D3(BJ) single point in our DFT code, with a search for lower electronic states (92 atoms): 20 s on one H200.", "ωB97M-V single point in our DFT code, with a search for lower electronic states (92 atoms): 46 s on one H200.", "r²SCAN+rVV10 single point of a molecule in our DFT code, with a search for lower electronic states (17 atoms): 74 s on 16 vCPUs (AMD EPYC).", "rev-vdW-DF2 single point of a molecule in our DFT code, with a search for lower electronic states (17 atoms): 45 s on 16 vCPUs (AMD EPYC).", "RPBE single point of a molecule in our DFT code, with a search for lower electronic states (17 atoms): 26 s on 16 vCPUs (AMD EPYC).", "HSE06-D3(BJ) single point of a molecule in our DFT code, with a search for lower electronic states, 3 runs (5 to 18 atoms): 10 to 11 s each on one H200.", "ωB97M-V single point of a molecule in our DFT code, with a search for lower electronic states, 3 runs (14 to 18 atoms): 18 to 45 s each on one H200.", "ωB97M-V single point of a molecule in our DFT code, with a search for lower electronic states (5 atoms): 17 s on one H100.", "HSE06-D3(BJ) single point in our DFT code, with a search for lower electronic states (92 atoms): 822 s on 16 vCPUs (AMD EPYC 9755).", "ωB97M-V single point in our DFT code, with a search for lower electronic states (92 atoms): 2,588 s on 16 vCPUs (AMD EPYC).", "a run of our DFT code that needed more memory (14 atoms): 55 s on 8 vCPUs (AMD EPYC)."]}